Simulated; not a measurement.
{"molecule": "SbH(NHMe)2", "what": "The cross section and rate for the ionisation of hydridobis(methylamido)antimony by electrons, with its polarisability, in the gas", "formula": "C2H9N2Sb", "ligands": {"NHMe": "methylamido"}, "about": "Each species is calculated as one molecule in vacuum, in its lowest form found. Molecules are chosen to fill series, and some have never been made.", "series": ["The ions of MH(NHMe)2, in the gas", "The ions of SbHX2, in the gas", "The ions of SbH₃₋ₙ(NHMe)ₙ, in the gas"], "method": {"structure": "The lowest form found of the neutral, a singlet, from starts that the learned potential OrbMol-v2 proposed. It was relaxed in ωB97X-D3(BJ), in PySCF.", "cross_section": "The binary-encounter-Bethe (BEB) model of Kim and Rudd (Phys. Rev. A 50, 3954), a formula with no fitted constant, on the binding and kinetic energies of Hartree–Fock orbitals from PySCF 2.15.1. Those are in def2-TZVP. The level with the largest share (99%) of the orbital that ωB97X-D3(BJ)'s ion lacks is moved to ωB97M-V's vertical ionisation energy, as is any that lies above that, and the others keep Hartree–Fock's energies, which are often too deep. The rates depend strongly on those levels, so they're rougher than the peak. It's the total over all the ions that a collision gives, but leaves out excitation followed by autoionisation. Orbitals of like energies are listed together. Atoms beyond Ne have that basis uncontracted, and SBKJC core potentials, after Huo and Kim (Chem. Phys. Lett. 319, 576). Ionisation from those cores is left out.", "on_G₀W₀'s_levels": "The same sum, on ωB97X-D3(BJ)'s orbitals in that basis, with their binding energies from PySCF's G₀W₀ (density-fitted, by analytic continuation), and with no level moved. Each estimates a band of the photoelectron spectrum, without spin–orbit coupling, though beyond about 20 eV a real band often breaks up into satellites. Levels that DFT puts deeper than 40 eV only keep DFT's energies, and are marked so. A level's make-up is Löwdin's, in the free atoms' orbitals.", "dipole_and_polarisability": "ωB97M-V without its VV10 term, in PySCF, with all electrons in x2c-TZVPPall and diffuse functions. The polarisability is the electronic part alone, from the dipole in small static fields."}, "checks_against_measurements": ["On 13 measured peak cross sections of main-group molecules (etchants, CO2 and halides of Si, Ga, Ge and Sn), BEB on Hartree–Fock's levels is off by a mean of 1.54 Å² (20.6%), and it misses the limits that were set beforehand (20% in values, 50% in their differences, and 85% of those with the right sign). Its mean signed error is -9.8%, and its largest is 3.71 Å². Its differences between related molecules are 38% off, and 10 of the 11 that are clearly not zero have the right sign. On those 13, BEB on G₀W₀'s levels is off by 22.7%, and misses the limits too. On 7 more (alcohols, oxides of nitrogen and C2H2), which are too few to judge, the two are off by 12.5% and 20.6%, or 16.1% and 19.5% with a rough value for SiMe4.", "The rates, and the cross sections away from the peak, aren't checked.", "On 240 measured photoelectron bands up to 20 eV, of 50 small closed-shell molecules with no metal (matched in order), G₀W₀ is off by a mean of 0.24 eV (1.6%) and at most 1.0 eV, which passes the limit of 3% that was set beforehand. On 58 measured first bands of closed shells, many with heavy atoms, G₀W₀ is off by a mean of 0.15 eV (1.3%) and at most 0.5 eV, which passes the limit of 3% that was set beforehand. Radicals' aren't checked.", "On 16 measured polarisabilities (of hydrides, halides, three metallocenes and OsO4), ωB97M-V is off by a mean of 0.31 Å³ (3.6%), which passes the limit of 6% that was set beforehand, as do its trends. It had no case like this one, so this counts as unchecked."], "vertical_ionisation_energy_eV": {"ωB97M-V": 8.29, "PBE0-D3(BJ)": 7.93, "r²SCAN-D4": 7.73, "B2GP-PLYP-D3(BJ)": 8.16, "CCSD(T)": 8.28}, "Hartree–Fock_orbitals_[binding_eV,kinetic_eV,electrons]": [[9.5, 18.0, 2], [9.5, 42.8, 2, "moved to the ionisation energy"], [10.6, 39.3, 2], [12.6, 23.3, 2], [13.1, 33.1, 2], [14.6, 28.5, 2], [15.3, 34.5, 2], [15.4, 29.4, 2], [16.0, 25.6, 2], [16.8, 32.4, 2], [17.1, 32.1, 2], [19.9, 20.3, 2], [24.1, 36.7, 4], [31.3, 46.4, 4], [306.0, 436.0, 4], [422.6, 601.9, 4]], "BEB_cross_section_Å²": {"10 eV": 0.392, "12 eV": 1.29, "15 eV": 2.9, "20 eV": 6.21, "30 eV": 11.0, "50 eV": 14.7, "70 eV": 15.3, "100 eV": 14.7, "200 eV": 11.5, "500 eV": 6.64, "1000 eV": 4.0}, "its_peak": {"eV": 70, "Å²": 15.3}, "BEB_rate_coefficient_for_Maxwellian_electrons_m³_per_s": {"kT = 2 eV": {"value": 6.4e-16, "with_the_methods'_highest_and_lowest_ionisation_energies": [6.4e-16, 7.8e-16]}, "kT = 3 eV": {"value": 4.3e-15, "with_the_methods'_highest_and_lowest_ionisation_energies": [4.3e-15, 4.8e-15]}, "kT = 5 eV": {"value": 2.4e-14, "with_the_methods'_highest_and_lowest_ionisation_energies": [2.4e-14, 2.6e-14]}, "kT = 10 eV": {"value": 1.1e-13, "with_the_methods'_highest_and_lowest_ionisation_energies": [1.1e-13, 1.2e-13]}}, "on_G₀W₀'s_levels": {"G₀W₀_levels_[binding_eV,kinetic_eV,electrons,make-up]": [[8.5, 44.1, 2, "84% N 2p"], [9.4, 20.4, 2, "55% Sb 5p"], [9.5, 39.5, 2, "73% N 2p"], [11.9, 23.7, 2, "42% H 1s, 26% Sb 5p"], [12.4, 33.6, 2, "31% N 2p, 30% H 1s"], [13.9, 29.1, 2, "45% C 2p, 35% H 1s"], [14.3, 29.3, 2, "52% C 2p, 28% H 1s"], [14.3, 35.6, 2, "40% N 2p, 35% C 2p"], [14.9, 25.3, 2, "50% C 2p, 29% H 1s"], [15.7, 33.1, 4, "38% N 2p, 32% C 2p"], [18.2, 20.9, 2, "34% Sb 5s, 33% N 2p"], [21.3, 39.5, 2, "34% H 1s, 31% C 2s"], [21.7, 35.1, 2, "32% C 2s, 31% H 1s"], [26.7, 46.9, 4, "50% N 2s"], [280.0, 435.6, 4, "99% C 1s", "DFT's"], [391.5, 601.4, 4, "100% N 1s", "DFT's"]], "BEB_cross_section_Å²": {"10 eV": 0.425, "12 eV": 1.42, "15 eV": 3.36, "20 eV": 7.19, "30 eV": 12.4, "50 eV": 16.3, "70 eV": 16.9, "100 eV": 16.1, "200 eV": 12.5, "500 eV": 7.18, "1000 eV": 4.31}, "its_peak": {"eV": 68, "Å²": 16.9}, "BEB_rate_coefficient_for_Maxwellian_electrons_m³_per_s": {"kT = 2 eV": 7.2e-16, "kT = 3 eV": 4.9e-15, "kT = 5 eV": 2.8e-14, "kT = 10 eV": 1.3e-13}, "agreement": "Its first level, at 8.46 eV, is 2% above ωB97M-V's vertical ionisation energy. Its peak is 10% above that on Hartree–Fock's levels, and its rate at kT = 3 eV is 14% above theirs."}, "in_ωB97M-V": {"dipole_moment_D": 1.35, "mean_polarisability_Å³": 12.7}, "atoms_in_ωB97X-D3(BJ)_Å": "Sb 0.000 0.000 0.000; H -0.670 1.264 -0.934; C -3.012 -0.583 -0.138; N -1.821 -0.505 0.692; H -3.005 0.248 -0.861; H -3.099 -1.522 -0.717; H -3.926 -0.477 0.472; H -1.805 -1.201 1.424; C -0.669 -1.249 -2.725; N 0.300 -1.112 -1.650; H -1.153 -0.275 -2.903; H -1.472 -1.983 -2.520; H -0.174 -1.544 -3.667; H 0.830 -1.957 -1.488", "run_times": ["ωB97X-D3(BJ) relaxations of a neutral species, with its vibrations, and its single points in four functionals and with spin–orbit coupling, and its ions at that structure, its Hartree–Fock orbitals and its dipole in small fields, in PySCF (14 atoms): 404 s on 8 vCPUs (AMD EPYC).", "ωB97X-D3(BJ) single points of a neutral and its cation, with the neutral's Hartree–Fock orbitals and G0W0 levels, in PySCF (14 atoms): 66 s on 4 vCPUs (AMD EPYC)."]}